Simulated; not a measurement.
{"formula": "Na(H3PO4)(HSO4)", "space_group": "P2_1", "property": "band gap", "method": {"name": "HSE06, without phonons or spin–orbit coupling, but for the values that name the coupling", "program": "dft"}, "notes": ["Coordinates of k are in the reciprocal axes of the conventional cell."], "values": {"band_gap_eV": 7.85, "gap_type": "direct", "valence_top_at": "Γ", "conduction_bottom_at": "Γ", "least_direct_gap_eV": 7.85, "band_gap_with_spin_orbit_eV": 7.85}, "structure": {"cell": {"a": 5.416, "b": 6.71, "c": 8.483, "beta": 96.43}, "sites": [["Na", "2a", 0.0133, 0, 0.4461], ["H", "2a", 0.0884, 0.6398, 0.927], ["H", "2a", 0.1552, 0.5504, 0.2476], ["H", "2a", 0.4325, 0.0427, 0.868], ["H", "2a", 0.4556, 0.516, 0.7761], ["P", "2a", 0.1235, 0.251, 0.8803], ["S", "2a", 0.4588, 0.2676, 0.3613], ["O", "2a", 0.0105, 0.6374, 0.2664], ["O", "2a", 0.0466, 0.7643, 0.9853], ["O", "2a", 0.1799, 0.4596, 0.8286], ["O", "2a", 0.2862, 0.2766, 0.4802], ["O", "2a", 0.2798, 0.7684, 0.5791], ["O", "2a", 0.3622, 0.1361, 0.9429], ["O", "2a", 0.3999, 0.0609, 0.2801], ["O", "2a", 0.3999, 0.4234, 0.2396]], "relaxed_in": "r²SCAN+rVV10", "starting_structure": "a calculated one from the Materials Project"}, "ground_state": {"method": "r²SCAN+rVV10", "program": "dft", "energy_above_hull_meV_per_atom": 0, "band_gap_eV": 6.53, "magnetic_order": "none"}, "notes_on_the_results": {"notes": ["The valence bands are as high at the zone-boundary point k = (0, 0, 0.5), to within 0.01 eV.", "Spin–orbit coupling doesn't change the gap in r²SCAN on this structure, and so is taken not to change HSE06's."], "on_the_method": {"known_error": "In our tests on 19 crystals other than halides to which it gave over 6 eV, HSE06 missed the measured gap, mostly an edge of absorption, by 0.65 eV on average, and was usually too narrow."}}, "run_times": {"this_property": ["HSE06 single point with band energies (30 atoms, 24 k-points, bands at 4 k-points): 36 s on 16 vCPUs (AMD EPYC).", "r²SCAN single point (30 atoms, 36 k-points): 22 s on 4 vCPUs (AMD EPYC).", "r²SCAN single point (30 atoms, 126 k-points): 18 s on 16 vCPUs (AMD EPYC).", "r²SCAN single point with band energies, 2 runs (30 atoms, 36 k-points): 14 s (bands at 21 k-points) and 25 s (bands at 95 k-points) on 16 vCPUs (AMD EPYC).", "r²SCAN+SOC single point with band energies (30 atoms, 36 k-points, with a search for the band edges over many further k-points): 91 s on 16 vCPUs (AMD EPYC).", "Together these used 51 vCPU-minutes.", "Of these, the runs added for a study of the band edges with spin–orbit coupling (methods run: r²SCAN, r²SCAN+SOC) used 41 vCPU-minutes.", "A calculation may also rest on runs that weren't added for it."]}}